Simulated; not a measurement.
{"formula": "CdAs2", "space_group": "Pna2_1", "property": "lattice thermal conductivity", "of": {"temperature_K": 600}, "method": {"name": "the phonons' Boltzmann equation with three-phonon, four-phonon and isotope scattering, and wave-like tunnelling between branches, on forces from r²SCAN+rVV10", "program": "The DFT code, phono3py 4.13 and FourPhonon 1.3, with our own scripts for the force constants", "known_error": "In our test of r²SCAN near 300 K on 44 crystals that are bonded in three dimensions, it lay typically 13% above single crystals' measured values and 50% above polycrystals', and one in ten was off by a factor of 2."}, "notes": ["The conductivity is a mean over directions, for the perfect lattice as it is at 0 K, whether or not that survives to this temperature.", "The force constants were fitted to the forces in 118 randomly displaced supercells, with Born charges found by perturbation theory with r²SCAN.", "The strongest bonds set the cubic forces' share, which says little of a loosely held atom.", "The carriers' medians are weighted by the heat that each mode carries, and that of the free path needn't be the product of the other two. These medians follow whichever modes still carry the heat, so more scattering can raise them.", "Branches are counted from the lowest at each wavevector.", "The phonons' mesh has 847 wavevectors, and a listed mode's share of the heat is that of all its equivalent wavevectors together. The modes nearest Γ also stand for the longer waves that the mesh misses, so their shares, and those of the lowest frequencies, depend on the mesh. The four-phonon rates are sampled at random, so the lifetime and share of a mode that is scattered mostly that way can be far off.", "Tunnelling between branches is in the conductivity, and is left out of the shares of the heat and of the medians.", "An element's sites are numbered in the order in which the structure lists them.", "Wavevectors q are in the reciprocal axes of the conventional cell.", "The remaining notes are on the crystal's structure and ground state.", "The gap in r²SCAN+rVV10 is typically 20 to 30% too narrow, by our tests."], "caution": "The crystal's structure or ground state is in some doubt; see the notes after the results.", "values": {"conductivity_W_per_m_K": 2.0, "conductivity_by_axis_W_per_m_K": {"a": 2.1, "b": 1.9, "c": 2.2}, "isotopically_pure_conductivity_W_per_m_K": 2.0, "conductivity_in_100_nm_grains_W_per_m_K": 1.2, "conductivity_by_axis_within_one_100_nm_grain_W_per_m_K": {"a": 1.2, "b": 1.1, "c": 1.2}, "frequency_below_which_heat_is_carried_in_100_nm_grains_cm-1": {"50%": 34, "90%": 97}, "percent_of_heat_by_the_lowest_three_branches_in_100_nm_grains": 63, "lattice_thermal_diffusivity_mm2_per_s": 1.4, "isochoric_heat_capacity_MJ_per_m3_K": 1.51, "heat_carriers": {"median_free_path_nm": 75, "median_speed_km_per_s": 1.9, "median_lifetime_ps": 34, "percent_of_heat_capacity_that_carries_half_the_heat": 0.37}, "frequency_below_which_heat_is_carried_cm-1": {"50%": 25, "90%": 80}, "percent_of_heat_by_frequency_cm-1": {"0 to 10": 5, "10 to 20": 33, "20 to 30": 23, "30 to 40": 16, "40 to 50": 7, "50 to 60": 2, "60 to 70": 1, "70 to 80": 2, "80 to 90": 3, "90 to 100": 3, "over 100": 5}, "percent_of_heat_by_branch": {"1": 31, "2": 28, "3": 19, "4": 4, "5": 4, "6": 0, "7 to 36": 13}, "modes_that_carry_the_most_heat": [{"branch": 1, "at": "q = (1/7, 0, 1/11)", "equivalent_wavevectors": 4, "frequency_cm-1": 14, "speed_km_per_s": 1.8, "lifetime_ps": 170, "percent_of_heat": 2.8}, {"branch": 2, "at": "q = (1/7, 0, 0)", "equivalent_wavevectors": 2, "frequency_cm-1": 10, "speed_km_per_s": 2.0, "lifetime_ps": 260, "percent_of_heat": 2.6}, {"branch": 3, "at": "q = (0, 0, 1/11)", "equivalent_wavevectors": 2, "frequency_cm-1": 20, "speed_km_per_s": 3.6, "lifetime_ps": 64, "percent_of_heat": 2.6}, {"branch": 3, "at": "q = (1/7, 0, 0)", "equivalent_wavevectors": 2, "frequency_cm-1": 18, "speed_km_per_s": 3.9, "lifetime_ps": 67, "percent_of_heat": 2.6}, {"branch": 1, "at": "q = (1/7, 0, 0)", "equivalent_wavevectors": 2, "frequency_cm-1": 9, "speed_km_per_s": 2.0, "lifetime_ps": 260, "percent_of_heat": 2.6}, {"branch": 3, "at": "q = (1/7, 0, 1/11)", "equivalent_wavevectors": 4, "frequency_cm-1": 27, "speed_km_per_s": 3.7, "lifetime_ps": 37, "percent_of_heat": 2.5}, {"branch": 1, "at": "q = (1/7, 1/11, 1/11)", "equivalent_wavevectors": 8, "frequency_cm-1": 16, "speed_km_per_s": 1.7, "lifetime_ps": 88, "percent_of_heat": 2.3}, {"branch": 2, "at": "q = (0, 0, 1/11)", "equivalent_wavevectors": 2, "frequency_cm-1": 13, "speed_km_per_s": 2.3, "lifetime_ps": 140, "percent_of_heat": 2.3}], "heat_capacity_weighted_anharmonic_linewidth_percent_of_frequency": 3.6, "cubic_forces_at_classical_thermal_displacements_percent_of_harmonic": 26, "four_phonon_percent_of_heat_carrying_phonons_scattering": 22, "tunnelling_percent_of_conductivity": 5}, "structure": {"cell": {"a": 10.315, "b": 5.673, "c": 5.546}, "sites": [["Cd", "4a", 0.1514, 0.1091, 0], ["As", "4a", 0.0061, 0.7428, 0.1541], ["As", "4a", 0.1292, 0.434, 0.3407]], "relaxed_in": "r²SCAN+rVV10", "starting_structure": "a calculated one from the Alexandria database"}, "ground_state": {"method": "r²SCAN+rVV10", "program": "dft", "energy_above_hull_meV_per_atom": 24, "magnetic_order": "none"}, "notes_on_the_results": {"notes": ["The conductivity would be 28% higher without four-phonon scattering, and 1% lower in the relaxation-time approximation.", "Our own correction for the longest sound waves, which phono3py's mesh samples poorly, gives 16% of the conductivity.", "The grains' walls are taken to scatter every phonon. The conductivity in grains includes 0.10 W/(m K) of tunnelling, which was calculated again with the walls' scattering added to the modes' widths. The values by axis within one grain include tunnelling.", "Tunnelling isn't calculated again for the mean values without four-phonon scattering and with one isotope of each element, but is held at 0.10 W/(m K).", "By the fitted force constants, the lowest optical mode at Γ is 40 cm⁻¹, moving the atoms mostly along c, with 60% of its kinetic energy on As (36% on As1 and 24% on As2) and 40% on Cd; and the lowest mode of the waves that double the cell, at q = (1/2, 0, 0), is 28 cm⁻¹, with 55% of its kinetic energy on As (28% on As2 and 27% on As1) and 45% on Cd. Under 40 cm⁻¹ the fit can be off by tens of cm⁻¹, and can hide a weak instability. A mode can be low because its atoms are heavy, so these shares needn't show which atom is held most loosely.", "A separate calculation of its harmonic spectrum, by frozen waves, found no imaginary mode at its own wavevectors.", "The remaining notes are on the crystal's structure and ground state.", "The crystal lies 24 meV per atom above another structure of this formula, one from the Materials Project in space group I4_122."]}, "run_times": {"this_property": ["Drawing of randomly displaced supercells: 1 s on 4 vCPUs (Intel Xeon).", "r²SCAN+rVV10 single point, 122 runs: from 11 s (36 atoms, 6 k-points) to 62 s (60 atoms, 2×2×2 k-mesh) on 16 vCPUs, summing to 47 min.", "r²SCAN DFPT permittivity and Born charges with their ground state (12 atoms, 64 k-points, further k-points of its own for the field's response): 57 s on 16 vCPUs (AMD EPYC).", "phono3py and FourPhonon, phonon Boltzmann transport with three-phonon scattering and randomly sampled four-phonon processes, after a fit of force constants to given forces (12 atoms, 847 three-phonon q-points): 5.0 min on 16 vCPUs (Intel Xeon).", "Together these used 14 vCPU-hours."]}}